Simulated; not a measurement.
{"formula": "W5Ge3", "space_group": "I4/mcm", "property": "orbital make-up of the electronic states", "method": {"name": "r²SCAN, with Löwdin's projections of the states", "program": "our DFT code", "known_error": "In our tests on 61 crystals, our DFT code and VASP agreed within 0.05 eV on a centre and 1 point on a share nine times in ten, but another choice of orbitals often changes a share by 10 to 60% of itself, and typically moves a centre by 0.1 eV, or by 0.3 for an early metal's d and 0.7 for a metal's p."}, "notes": ["Our DFT code projects the states on free atoms' orbitals, made orthogonal by Löwdin's method, and our own script averages over energy, so counts and shares are approximate.", "A shell's centre is the mean energy of the middle 80% of its filled states, over all its element's atoms, and its marks are the means around their 10% and 90% points. Its count includes its share of the bonds, so a formally empty shell has one too.", "Energies are from the Fermi level, and states are counted down to −17 eV. A shell may have gaps between its marks, so its centre is a mean and needn't be a level. Weight in a distant band can pull a mark far out, and the centre too.", "Densities of states are of both spins, and are converged to about 5%, except beside narrow peaks and in dips. Those at the Fermi level are averaged over about 0.1 eV, so beside a steep edge they take in its tail.", "The rest of the states lies in shells that aren't named, such as most elements' outer s, or in no orbital, as between the atoms. Most metals' empty p shells aren't projected on, so their neighbours' counts and shares take in part of that weight.", "These states are calculated without spin–orbit coupling, which would split W 5d."], "caution": "The crystal's structure or ground state is in some doubt; see the notes after the results.", "structure": {"cell": {"a": 9.822, "c": 5.012}, "sites": [["W", "4b", 0, 0.5, 0.25], ["W", "16k", 0.075, 0.2303, 0], ["Ge", "4a", 0, 0, 0.25], ["Ge", "8h", 0.1695, 0.6695, 0]], "relaxed_in": "r²SCAN", "starting_structure": "a calculated one from the Materials Project"}, "values": {"filled_shells": {"W 5d": {"electrons_per_atom": 5.1, "centre_eV": -3.43, "lower_mark_eV": -7.0, "upper_mark_eV": -0.9}, "Ge 4s": {"electrons_per_atom": 1.2, "centre_eV": -10.81, "lower_mark_eV": -12.9, "upper_mark_eV": -5.9}, "Ge 4p": {"electrons_per_atom": 2.9, "centre_eV": -5.28, "lower_mark_eV": -8.5, "upper_mark_eV": -2.6}}, "states_at_the_fermi_level_per_eV_per_atom": 0.5, "mean_states_per_eV_per_atom_in_ranges_from_the_fermi_level": {"−1.5 to 0 eV": 0.41, "−0.3 to 0 eV": 0.39, "0 to 0.3 eV": 0.74, "0 to 1.5 eV": 0.7}, "shares_at_the_fermi_level_percent": {"W 5d": 88, "Ge 4p": 6, "Ge 4s": 1, "the rest": 6}, "states_at_the_fermi_level_per_eV_per_atom_of_its_element": {"W 5d": 0.7, "Ge 4s": 0.01, "Ge 4p": 0.077}}, "ground_state": {"method": "r²SCAN", "program": "our DFT code", "energy_above_hull_meV_per_atom": 225, "magnetic_order": "none"}, "notes_on_the_results": {"notes": ["Within 1.5 eV of the Fermi level the density of states, per eV and atom and averaged over about 0.1 eV, is highest (0.86) at +0.35 eV. Within 1.5 eV of the Fermi level it is lowest (0.31) at −1.45 eV.", "The remaining notes are on the crystal's structure and ground state.", "Learned potentials relaxed some other structures of this formula and put them higher, and DFT didn't calculate them, so one may still be lower."]}, "run_times": {"this_property": ["Our DFT code, r²SCAN single point with density of states (16 atoms, 8×8×8 k-mesh, 15×15×15 k-mesh for the density of states): 48 s on 16 vCPUs (AMD EPYC)."]}}